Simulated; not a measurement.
{"formula": "Ba2Zr6BCl17", "space_group": "I4/m", "property": "Bader charges", "method": {"name": "r²SCAN+rVV10, with Bader's analysis of the density", "program": "our DFT code", "known_error": "In our tests on over 100 crystals, our DFT code's and VASP's mean charges of an element differed by 0.01 e in the median, and by about 0.3 e at most, in perchlorates, where our DFT code's match a calculation with all the electrons."}, "notes": ["A Bader charge is not an oxidation state: in a salt it's usually smaller, and in an alloy it also counts how the atoms share the space.", "Our own script averages the atoms' charges, and gives any maximum of the density on a bond between two like atoms of a non-metal or metalloid to those atoms.", "The remaining notes are on the crystal's structure and ground state.", "The gap of a halide in r²SCAN+rVV10 is typically 25 to 35% too narrow, by our tests."], "structure": {"cell": {"a": 11.404, "c": 9.893}, "sites": [["Ba", "4d", 0, 0.5, 0.25], ["Zr", "4e", 0, 0, 0.2342], ["Zr", "8h", 0.0741, 0.187, 0], ["B", "2a", 0, 0, 0], ["Cl", "2b", 0, 0, 0.5], ["Cl", "8h", 0.1249, 0.7106, 0], ["Cl", "8h", 0.1444, 0.4093, 0], ["Cl", "16i", 0.0827, 0.2088, 0.2557]], "relaxed_in": "r²SCAN+rVV10", "starting_structure": "a measured one from the Crystallography Open Database"}, "values": {"mean_charges_e": {"Ba": 1.65, "Zr": 1.9, "B": -2.36, "Cl": -0.72}, "mean_basin_volumes_Å3": {"Ba": 27.2, "Zr": 13.2, "B": 16.3, "Cl": 29.0}}, "ground_state": {"method": "r²SCAN+rVV10", "program": "our DFT code", "energy_above_hull_meV_per_atom": 0, "magnetic_order": "none"}, "run_times": {"this_property": ["Our DFT code, r²SCAN+rVV10 single point with Bader charges (26 atoms, 4×4×4 k-mesh): 18 s on 16 vCPUs (AMD EPYC)."]}}